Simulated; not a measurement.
{"formula": "LiYPaS4", "space_group": "Imma", "property": "refractive index and optical absorption", "method": {"name": "r²SCAN+rVV10 by independent particles, moved to HSE06's gap, without excitons, local fields, phonons or spin–orbit coupling", "program": "dft", "known_error": "In our test on PbTe, whose gap spin–orbit coupling nearly closes, this method falsely made it a solar cell of 28% efficiency."}, "notes": ["Spin–orbit coupling, which is left out, splits a partly filled f shell, and may change the gap and this spectrum markedly.", "The onsets share the error of HSE06's gap. We have no test on such magnets, and in our tests on four magnetic dioxides of actinides HSE06 missed the measured gap by 0.3 eV on average.", "The remaining notes are on the crystal's structure and ground state.", "Few compounds of Pa have been made, so a missing competing phase is likelier than usual.", "A partly filled 5f shell has several states in r²SCAN, and a calculation can end in one that is up to 0.1 eV per atom above the lowest, with another gap and another ranking of the magnetic orders.", "r²SCAN puts the filled 5f levels of protactinium too high and the empty ones too low, so the real gap may be much wider than r²SCAN's.", "The ground state's two gaps alone don't show whether spin–orbit coupling has inverted the bands.", "With spin–orbit coupling a gap in r²SCAN+rVV10 is usually too narrow, unless the bands are inverted, so it needn't be nearer the real one than the gap without.", "r²SCAN+rVV10 can choose the wrong magnetic order, or give one to a crystal that really has none."], "caution": "Some of these results are doubtful; see the notes after them.", "values": {"refractive_index_at_long_wavelengths": 2.24, "electronic_permittivity": 5.03, "refractive_index_at_589_nm": 2.32, "refractive_index_at_589_nm_by_polarisation": {"along a": 2.1, "along b": 2.47, "along c": 2.37}, "birefringence_at_long_wavelengths": 0.071, "birefringence_at_589_nm": 0.372, "abbe_number": null, "onset_of_direct_absorption_at_1_per_μm_eV": 1.63, "onset_above_band_gap_eV": 0.04, "onset_of_direct_absorption_at_10_per_μm_eV": 4.4, "direct_absorption_at_589_nm_per_μm": 4.9, "efficiency_of_an_ideal_solar_cell_0.5_μm_thick_by_direct_absorption_percent": 26.9}, "structure": {"cell": {"a": 7.841, "b": 8.104, "c": 11.187}, "sites": [["Li", "4e", 0, 0.25, 0.6348], ["Y", "4c", 0.25, 0.25, 0.25], ["Pa", "4a", 0, 0, 0], ["S", "8h", 0, 0.0151, 0.2427], ["S", "8i", 0.2376, 0.25, 0.0043]], "relaxed_in": "r²SCAN+rVV10", "starting_structure": "a calculated one from the Alexandria database"}, "ground_state": {"method": "r²SCAN+rVV10", "program": "dft", "energy_above_hull_meV_per_atom": 68, "magnetic_order": "ferromagnetic", "kind_of_order_is_decided_in_this_method": false}, "notes_on_the_results": {"notes": ["Spin–orbit coupling takes much of r²SCAN+rVV10's gap, so this spectrum, which lacks it, may be far from the real one.", "Every transition is moved up by 1.28 eV, which makes the least direct gap 1.59 eV, as in HSE06. That is also its band gap.", "The transition across r²SCAN+rVV10's least direct gap, at Γ, is weak: its Kane energy 2|p|²/m is 0.05 eV, as a mean over polarisations (0.14 along a, 0.01 along b and 0.00 along c). That is summed over the 2 transitions within about 0.03 eV of the lowest. The first transition at that point whose mean Kane energy is 1 eV or more lies 2.50 eV higher.", "Some polarisation reaches 1 per μm at 1.59 eV, and at 1.93 eV all of them do, a spread of 0.33 eV. By axis, it is first reached at 1.59 eV along a, 1.93 eV along b and 1.85 eV along c.", "Up to 9 eV, the mean ε₂, smoothed by 0.1 eV, has peaks of 0.97 at 2.1 eV, 7.3 at 5.3 eV and 8.6 at 8.5 eV.", "Light of 589 nm lies above the direct gap, so the index there is the real part of a complex one, which we haven't tested and which can change fast with the wavelength. The mean index doesn't rise from 656 nm to 486, where it is 2.40 and 2.31, so it has no Abbe number.", "Sunlight (AM1.5G) offers 25.8 mA/cm² above the band gap of 1.59 eV, of which a film 500 nm thick on a mirror, with no reflection at its front, absorbs 22.7. With only the radiative loss of a perfect absorber with that gap, a film's efficiency would be 26.9%. That is as uncertain as the absorption near the edge.", "The shift exceeds the gap that it corrects, so the strength of the absorption near the edge is uncertain. Where that absorption is strong, the index is uncertain too, even at long wavelengths. In a magnet one shift for all transitions is crude, and those within an ion's own shell, which colour many such crystals, are missing. With Pa, spin–orbit coupling could lower the edge by anything from almost nothing to about 1.2 eV, and no value from this spectrum is corrected for that. If p, d or f levels of Pa form a band edge, spin–orbit coupling mixes them, which can brighten a weak or forbidden transition, though not one that parity forbids, and can shrink the spread between polarisations. r²SCAN+rVV10 misplaces the f levels of Pa, so the transitions from or to them are unreliable.", "The remaining notes are on the crystal's structure and ground state.", "The ground state's moments on protactinium are the spins alone, without the orbital moments that spin–orbit coupling brings. The real moments on protactinium, and their order, may be quite different, or they may vanish.", "The magnetic order is undecided, since the lowest states are too close to rank with confidence.", "The gap depends on the order: in r²SCAN+rVV10 and on the same k-points, another state, with opposed spins and no net moment, has a gap that is 0.19 eV wider."]}, "run_times": {"this_property": ["HSE06 single point with band energies, 2 runs (14 atoms, 3×3×3 k-mesh, bands at 5 k-points, spin-polarised): 2.0 to 7.3 min each on 16 vCPUs.", "PBEsol+U single point, 2 runs (14 atoms, 2×2×2 k-mesh, spin-polarised): 18 s to 3.2 min each on 4 vCPUs (Intel Xeon).", "PBEsol+U search for the lowest filling of the orbitals (14 atoms, 2×2×2 k-mesh, spin-polarised, light settings): 38 s on 4 vCPUs (Intel Xeon).", "r²SCAN+rVV10 single point with independent-particle optics, 2 runs (14 atoms, 128 k-points, spin-polarised): 2.1 min (1 k-point for the optics, 52 empty bands) and 8.6 min (99 empty bands, k·p interpolation between the k-points) on 16 vCPUs.", "Together these used 5.6 vCPU-hours."]}}